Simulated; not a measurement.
{"formula": "Rb2GeSi3O9", "space_group": "P6_3/m", "property": "elastic stiffness", "method": {"name": "r²SCAN, from the stresses under strains of about 1% with the atoms relaxed, at 0 K", "program": "dft", "known_error": "In our tests of r²SCAN on semiconductors and insulators without moments, the bulk modulus was typically 6% from the measured one (167 crystals), and the shear modulus 4%, mostly too high (57)."}, "notes": ["The constants are the independent ones, in Voigt's notation, with x along a and y in the plane of a and b.", "The first three moduli are a polycrystal's, as Hill's means of Reuss's and Voigt's bounds, and they give the sound speeds and the Debye temperature. The hydrostatic bulk modulus is a single crystal's, in the limit of zero pressure. The minimum conductivity is Cahill's estimate of what vibrations alone would carry in the same solid fully disordered, at high temperature, and isn't the crystal's.", "An elastically stable crystal can still have unstable vibrations.", "The remaining notes are on the crystal's structure and ground state.", "The gap in r²SCAN is typically 20 to 30% too narrow, by our tests."], "structure": {"cell": {"a": 6.828, "c": 9.753}, "sites": [["Rb", "4f", "1/3", "2/3", 0.0595], ["Ge", "2b", 0, 0, 0], ["Si", "6h", 0.3728, 0.1392, 0.25], ["O", "6h", 0.4988, 0.4175, 0.25], ["O", "12i", 0.034, 0.7919, 0.6092]], "relaxed_in": "r²SCAN", "starting_structure": "a calculated one from the Materials Cloud three-dimensional crystals database, as copied in the data set Massive Atomic Diversity"}, "values": {"bulk_modulus_GPa": 94.5, "shear_modulus_GPa": 61.2, "young_modulus_GPa": 151, "poisson_ratio": 0.23, "elastically_stable": true, "elastic_constants_GPa": {"C11": 169, "C12": 32.4, "C13": 57.3, "C33": 237, "C44": 50.2}, "density_g_per_cm3": 3.98, "hydrostatic_bulk_modulus_GPa": 92.4, "bulk_modulus_bounds_GPa": [92.4, 96.6], "shear_modulus_bounds_GPa": [60.1, 62.4], "universal_anisotropy_index": 0.23, "bulk_over_shear_modulus": 1.54, "young_moduli_along_x_y_z_GPa": [153, 153, 204], "linear_compressibilities_along_x_y_z_per_TPa": [4.35, 4.35, 2.12], "longitudinal_sound_speed_km_per_s": 6.65, "transverse_sound_speed_km_per_s": 3.92, "mean_sound_speed_km_per_s": 4.35, "debye_temperature_K": 549, "minimum_lattice_thermal_conductivity_W_per_m_K": 1.4}, "ground_state": {"method": "r²SCAN", "program": "dft", "energy_above_hull_meV_per_atom": 0, "magnetic_order": "none"}, "run_times": {"this_property": ["r²SCAN relaxation in a fixed cell for the elastic constants, 5 runs (30 atoms, 75 k-points): from 7 s (1 step) to 45 s (5 steps) on 16 vCPUs (AMD EPYC), summing to 2.0 min."]}}